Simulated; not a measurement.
{"film": "amorphous InGaZnO₄ (cooled at 3 K/ps)", "defect": "one added H", "method": "Plane-wave PAW DFT in VASP 6.6.1, with the potentials In_d, Ga_d_GW, Zn, O and H, at 450 eV, in a periodic amorphous cell of about 72 metal atoms, made self-consistent at the one k-point (¼, ¼, ¼). Each run begins with a rough one in PBEsol, which in a charged cell gives a BRMIX warning, as it starts from neutral atoms. Every run is a single point at a structure that r²SCAN relaxed in our DFT code, in a cell that a learned potential had quenched. A defect's structure is a minimum from a search about one site. It needn't be the lowest there, nor its charge the stable one. The cell has one defect for about 100 O, and a uniform background cancels any charge. Its O are matched to the perfect film's by the least movement, which also names any vacant site, and a distance from the defect is from the nearest of that site and its H. r²SCAN and LAK are meta-GGAs, and HSE06 is a screened hybrid. A shift is a core electron's binding energy, as XPS sees it, less its element's mean in the perfect cell. An initial-state shift has no hole, and is that of the depth of r²SCAN's 1s level, for the metals too. A shift with the hole comes from the cost in total energy of taking an electron from one atom's O 1s, In 3d, Ga 2p or Zn 2p shell and out of the cell, while the valence electrons relax, without spin, and the atoms and the other core electrons are held. That cost less the 1s level's depth is set against its mean over eight O, or two atoms of that metal, drawn at random from the perfect cell, and the difference is added to the initial-state shift. A defect's cell is aligned with the perfect one on the levels of the half of the atoms that lie furthest from the defect. The atoms described are any hydroxyl's O, the nearest metal to any H on metal and, where electrons are trapped, the nearby metal or pair of metals whose spheres gain most s electrons in r²SCAN. Beside an H, those must also match the metals that hold the electrons in our DFT code. If that leaves no O or no metal, the most changed one is added, which is that within 4 Å whose 1s level the defect moves most, up or down. In, Ga and Zn count as bonded to O within 2.65, 2.35 and 2.5 Å, and to H within 2.45, 2.2 and 2.25, and H to O within 1.3.", "film's_making": "The film is modelled by 8 cubic, periodic and stoichiometric cells of 168 atoms, with no surface and no hydrogen of their own. A learned potential cooled each from a melt, at 3 K/ps from 1,900 to 700 K, at no pressure. r²SCAN relaxed the cells to zero pressure, though a cube keeps a shear stress of about 1 GPa, and aged them: it put a vacancy (neutral, and +2) or a proton at each O, or a hydride beside each metal atom, relaxed, undid that and relaxed again, and kept any form that was over 0.04 eV lower with no O–O or metal–metal bond. A wider search can still find lower ones. A sputtered or ALD film isn't made so, and its structure may differ.", "known_errors": "An initial-state shift can have the wrong sign beside a defect: in our first 450 or so defects, r²SCAN's hole added 0.4 to 1.0 eV at a hydroxyl, and took 0.3 to 1.0 eV from a metal with trapped electrons, 0.2 ± 0.1 from a hydride's metal and 0.1 ± 0.2 from an O beside a vacancy. Beside a charged defect that was alone, with no free carriers, the shifts would be roughly 0.2 eV higher for each positive charge and lower for each negative one, which can be 100% of them, and that isn't added. The few drawn atoms leave the zero of the shifts with a hole unsure by about 0.04 eV, or 8% of a shift of 0.5 eV. In five defects' cells, a cutoff of 600 eV or four k-points moved r²SCAN's shifts by at most 0.01 eV, or 2% of their mean size. Between gases, such shifts were within about 5% of those of PySCF with all electrons, though each metal had only two or three gases. No larger cell was tried, and no second code has repeated a film.", "lab_check": "Against hydroxyls' measured O 1s shifts in eight crystalline hydroxides and oxyhydroxides, r²SCAN's were 14% (0.16 eV) off on average, mostly too small, which passes our bar of 25%. LAK's and HSE06's were 12% off. In amorphous InGaZnO₄, ZnGa₂O₄ and ZnAl₂O₄, seven separations of O 1s from a metal's line, less the same in that metal's own oxide, were 92% (0.23 eV) off in r²SCAN, which misses that bar, though the sources themselves scatter by 0.1 to 0.3 eV. The shifts of metal–metal bonds in GaSe and InSe had the right sign and were 33% too small, but are too few for a test. No shift at a vacancy or a hydride was checked.", "series": "XPS shifts: added H atoms in amorphous InGaZnO₄ (cooled at 3 K/ps)", "cell": {"name": "cell 5, site 127", "atoms_with_no_defect": "In24 Ga24 Zn24 O96", "side_Å": 12.88, "film's_density_g/cm³": 5.88}, "charge": "−1", "hydrogen_is": "H on metal", "atoms_within_4_Å_of_the_defect_or_described_below,_by_their_numbers_in_this_cell,_xyz_in_Å": "H 168: 0.00 0.00 0.00; Zn 50: -0.46 0.10 -1.55; Zn 52: 0.49 1.54 0.48; O 110: -1.64 1.77 0.40; O 123: 1.18 -0.90 -1.94; O 158: -1.87 -1.74 0.57; O 122: 0.88 -1.17 2.18; O 127: 2.41 1.10 0.29; Ga 25: -0.34 -2.33 1.34; In 0: -2.56 0.06 1.27; O 136: -2.33 -0.25 -1.93; O 103: 0.53 1.93 2.38; In 17: 2.71 -0.24 1.81; Zn 58: -1.39 2.69 -1.37; O 89: 0.41 3.24 -0.89; O 125: -0.54 1.61 -2.96; O 92: 0.43 -3.44 0.13; In 8: 3.19 0.18 -1.36; In 13: 1.93 -2.75 -1.03; Zn 67: -2.74 -2.06 -1.21; O 134: 3.31 -1.59 0.16", "about_this_form": ["This form came from a search for H on metal, which usually isn't the lowest at this charge: in r²SCAN a hydroxyl beside a metal–metal bond is often lower."], "atoms": [{"line": "O 1s of atom 110", "is": "the most changed O within 4 Å", "neighbours_(and_how_many_O_each_metal_has)": "Zn at 1.94 Å (5 O), Zn at 2.01 Å (4 O), In at 2.13 Å (5 O), Zn at 2.14 Å (4 O)", "from_the_defect_Å": 2.44, "in_the_perfect_film": "Zn at 1.96 Å (4 O), Zn at 2.08 Å (4 O), Zn at 2.09 Å (4 O), In at 2.21 Å (5 O), Zn at 2.40 Å (5 O)", "moved_from_there_Å": 0.62, "initial-state_shift_in_r²SCAN_eV": -0.47, "of_which_the_change_from_the_perfect_film_eV": -0.7, "shift_with_the_hole_eV": {"r²SCAN": -0.78, "LAK": -0.84, "HSE06": -0.83}}, {"line": "Zn 2p of atom 50", "is": "the nearest metal to an H on metal", "neighbours": "O at 1.94, 1.96 and 2.07 Å; H at 1.62 Å; nearest metal Zn at 2.67 Å", "from_the_defect_Å": 1.62, "in_the_perfect_film": "O at 1.91, 1.94, 2.09 and 2.10 Å; nearest metal Zn at 2.83 Å", "moved_from_there_Å": 0.6, "initial-state_shift_in_r²SCAN_eV": 0.57, "of_which_the_change_from_the_perfect_film_eV": 0.02, "shift_with_the_hole_eV": {"r²SCAN": 0.14, "LAK": 0.12, "HSE06": 0.12}}], "other_atoms_within_4_Å": {"columns": "the atom (and its neighbours), its distance from the defect in Å, its initial-state shift in r²SCAN, and the change in that from the perfect film, in eV", "rows": ["Zn 52 (4 O and 1 H, was 4 O) 1.69 -0.05 -0.12", "O 123 (In2GaZn) 2.44 0.00 -0.43", "O 158 (InGaZn, was InGaZn2) 2.62 -0.21 -0.59", "O 122 (InGa2) 2.63 -0.34 -0.11", "O 127 (In2Zn) 2.66 -0.87 -0.40", "Ga 25 (4 O) 2.71 -0.28 -0.15", "In 0 (5 O) 2.86 -0.17 -0.15", "O 136 (Zn4) 3.04 -0.19 0.18", "O 103 (InGaZn) 3.11 -0.67 -0.14", "In 17 (5 O) 3.27 -0.06 -0.05", "Zn 58 (4 O) 3.32 0.23 0.12", "O 89 (GaZn3) 3.39 0.23 0.02", "O 125 (InZn3) 3.41 -0.09 0.20", "O 92 (InGaZn) 3.46 -0.29 -0.05", "In 8 (6 O) 3.47 -0.34 -0.15", "In 13 (5 O) 3.51 -0.31 -0.07", "Zn 67 (4 O, was 5 O) 3.63 -0.36 -0.18", "O 134 (In4) 3.68 -0.04 -0.06"]}, "initial-state_shifts_in_r²SCAN_of_the_cell's_96_O": {"mean_change_from_the_perfect_film_of_the_11_within_4_Å_eV": -0.19, "greatest_eV": {"here": 0.76, "at_the_same_sites_in_the_perfect_film": 0.79}, "number_over_+0.8_eV": {"here": 0, "at_the_same_sites_in_the_perfect_film": 0}}, "rough_addition_to_the_shifts_beside_the_defect_if_it_were_alone,_with_no_background_or_free_carriers,_as_a_point_charge_in_the_film's_calculated_static_permittivity_eV": -0.2, "mean_seconds_for_one_hole_on_16_vCPUs,_with_the_last_two_starting_from_r²SCAN's_orbitals": {"the start in PBEsol": 292, "r²SCAN": 468, "LAK": 554, "HSE06": 3128}, "run_times": ["r²SCAN ground state, with core levels and field gradients, in VASP, 2 runs (168 to 169 atoms): 745 to 863 s each on 16 vCPUs (AMD EPYC).", "single points with a core hole in r²SCAN, then LAK, then HSE06, in VASP, 2 runs (169 atoms): 3,591 to 5,299 s each on 16 vCPUs (AMD EPYC, Intel Xeon).", "LAK ground state, with core levels and field gradients, in VASP (169 atoms): 1,596 s on 16 vCPUs (Intel Xeon).", "HSE06 ground state, with core levels and field gradients, in VASP (169 atoms): 3,813 s on 16 vCPUs (AMD EPYC)."]}